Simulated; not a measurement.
{"title": "Co-reactant's ligand exchange, on hydroxylated anatase TiO₂(001), with 4.7 terminal OH per nm²: first Ti(OEt)₄ monomer binds at O–H and loses OEt as EtOH; and in this step H₂O replaces the grafted group's OEt with OH, releasing EtOH", "sort": "co-reactant's ligand exchange", "process": "Steps of this sort occur in a co-reactant's half-cycle of atomic layer deposition. These molecules and this surface are one of many combinations that were calculated for comparison, and need not be a working process.", "equation": "O–Ti(OEt)₃* + H₂O → O–Ti(OH)(OEt)₂* + EtOH", "notation": "A star marks what is bound to the surface. The atoms before a grafted atom count the surface's hydrogens that its ligands have taken, and it may be bonded to more. OEt is ethoxo.", "surface": "hydroxylated anatase TiO₂(001), with 4.7 terminal OH per nm², carrying the product of O–H* + Ti(OEt)₄ → O–Ti(OEt)₃* + EtOH. Its Ti atom is bonded to one O and one OH of the face's own", "molecules": ["Ti(OEt)₄, tetraethoxotitanium", "H₂O, water", "EtOH, ethanol"], "series": [{"series": "on several surfaces: first Ti(OEt)₄ monomer binds at X–H and loses OEt as EtOH; and in this step H₂O replaces the grafted group's OEt with OH, releasing EtOH", "what_changes": "the surface", "here": "hydroxylated anatase TiO₂(001), with 4.7 terminal OH per nm²"}, {"series": "on hydroxylated anatase TiO₂(001), with 4.7 terminal OH per nm²: first TiL₄ binds at O–H and loses L as HL; and in this step H₂O replaces the grafted group's L with OH, releasing HL", "what_changes": "the ligand L", "here": "OEt"}], "method": {"slab": "The slab was cut from the bulk crystal, with 4 trilayers, of which the lowest 2 are held. Split water has opened every third row of its Ti–O–Ti bridges, at places that were sought with the learned potential PET-MAD and ranked in r²SCAN+rVV10. Its back has the same ending, which is held too. The cell has r²SCAN+rVV10's own lattice constants. The spacing of the opened rows is this cell's, and the slab leaves out the real clean face's reconstruction. One OH in six gives no hydrogen bond. For this record DFT relaxed all but the 63 held atoms of the slab's 150 (Ti₃₇C₆H₂₆O₈₁), in a periodic cell of 11.33 by 11.33 Å at 90° (1.28 nm²) that is 30 Å high.", "dft": "Plane-wave PAW DFT in our DFT code, with a cutoff of 540 eV (around which the plane waves fade out), a 2×2 mesh of k-points shifted from Γ by 0.5 and 0.5 of a step, Gaussian smearing of 0.01 eV and a dipole correction. Each gas is one molecule in a box, at the same cutoff. Structures were converged on r²SCAN+rVV10's own forces, to 0.03 eV/Å unless a doubt says otherwise, by our optimiser, in which a learned potential only chooses the next point. Each energy is then a single point with a search for lower electronic states, magnetic ones included. The values in HSE06-D3(BJ), rev-vdW-DF2, RPBE and ωB97M-V are such single points on r²SCAN+rVV10's structures, and not those methods' own minima or saddles. RPBE has no dispersion term, so can put a state that dispersion binds, as it does a large adsorbed molecule, far too high.", "search": "Paths were searched with the potential PET-MAD (PET-MAD-S 1.6, learned from r²SCAN without spin), with D3(BJ) added. From 12 choices of reacting atoms it relaxed 221 poses with the bonds half made, tried to climb from 32 of them to saddles, and drove the bonds from 20 other starts, and found 38 paths, repeats included. The choices were of these sorts: at the grafted Ti, with the molecule's hydrogen going straight to the OEt; at the grafted Ti, with the molecule's proton passed on by an OH bonded to one Ti; at the grafted Ti, with the molecule's proton passed on by an OH bonded to three Ti. A second learned potential made 178 further searches for saddles and relaxed 200 poses of the adsorbed gas. The path that is given began as the second potential's proposal. 10 of the lowest paths were then tried in DFT. The record gives one that runs downhill from the gas if there is one, and otherwise the lowest, preferring those without side reactions. Each saddle has a negative curvature in DFT, and was followed down on both sides. A lower path, or another reaction altogether, may exist. Any barrier between the gas and the path's start wasn't searched for in DFT.", "zero_point_terms": "They are harmonic, from the vibrations of 17 atoms at and around the reacting bonds, with all the others held. Each is for r²SCAN+rVV10's own states, and needn't suit a method whose value is between others.", "warnings": "The optimiser's points go through the program's interface for dynamics, which can warn of a trajectory's energy whenever the search jumps to an unrelated structure. A real change of electronic state at a given structure shows against its single point, and is then listed as a doubt."}, "known_errors": ["This sort of step missed our check against measurements. Against 4 measured apparent activation energies, of silanes with silica's OH and of water with Al–CH₃, with zero-point terms added, r²SCAN+rVV10 was off by 0.27 eV on average (31% of their mean size), and too low in 2. On the same structures the error was 0.26 eV (30%) in HSE06-D3(BJ), 0.28 eV (33%) in rev-vdW-DF2, 0.48 eV (56%) in RPBE. Of 5 differences over 0.3 eV between those cases, r²SCAN+rVV10 had the right sign in 3, and was off by 0.45 eV (55%) on average. One reference was measured in supercritical CO₂, and one is our slope through two measured rates. No barrier of a metal precursor, or on a nitride, was checked. As a rough test of energies, one molecule's ligand exchanges in r²SCAN+rVV10 released this share of a whole cycle's measured heat, which includes the film's condensation: 72% for Al₂O₃.", "In 97 random steps of this kind, searched with one potential, a second search with twice the tries found a path more than 0.1 eV lower, or one with no barrier, in 16, where barriers averaged 0.9 eV. Three slower ones hadn't ended, and neither search can find a mechanism that wasn't among its routes.", "On our structures, mostly of non-metals, VASP's single points repeated 133 of r²SCAN+rVV10's barriers to 0.008 eV on average (1% of their mean size), and 159 reaction energies to 0.012 eV (1%). A finer k-mesh moved such values by under 0.01 eV on average (under 1%), and by 0.17 eV at most.", "Energies are electronic ones, extrapolated to no smearing, with no zero-point, thermal or entropy terms and no spin–orbit coupling. They hold for this slab and coverage, and the slab's size wasn't varied for this case."], "reacting_bonds": {"site_and_mechanism": "at the grafted Ti, with the molecule's hydrogen going straight to the OEt", "bonds_to_form": ["H152–O129", "Ti126–O151"], "bonds_to_break": ["O151–H152"], "bonds_free_to_break_or_stay": ["Ti126–O129"]}, "outcome": "One saddle was found on the path. The path's largest rise is from the adsorbed complex to the products apart.", "values": [{"quantity": "barrier", "definition": "The energy of the saddle less that of the adsorbed complex. The path itself starts 0.34 eV above the latter, and no barrier between those two was calculated.", "eV": {"r²SCAN+rVV10": 0.73, "HSE06-D3(BJ)": 0.65, "rev-vdW-DF2": 0.6, "RPBE": 0.46, "ωB97M-V": 0.79}, "agreement": "The slab's 4 methods with dispersion span 0.19 eV, or 26% of r²SCAN+rVV10's value.", "zero_point_term_to_add_eV": {"r²SCAN+rVV10": -0.12}}, {"quantity": "saddle's energy from the gas", "definition": "The energy of the saddle less that of the reactants apart. It's negative where the saddle lies below the gas's level.", "eV": {"r²SCAN+rVV10": 0.07, "HSE06-D3(BJ)": 0.2, "rev-vdW-DF2": 0.13, "RPBE": 0.68, "ωB97M-V": 0.25}, "agreement": "The slab's 4 methods with dispersion agree on the sign, and span 0.18 eV. RPBE, without dispersion, has the same sign as r²SCAN+rVV10.", "zero_point_term_to_add_eV": {"r²SCAN+rVV10": 0.0}}, {"quantity": "reverse barrier", "definition": "The energy of the saddle less that of the path's end.", "eV": {"r²SCAN+rVV10": 0.62, "HSE06-D3(BJ)": 0.77, "rev-vdW-DF2": 0.65, "RPBE": 0.94, "ωB97M-V": 0.73}, "agreement": "The slab's 4 methods with dispersion span 0.15 eV, or 24% of r²SCAN+rVV10's value.", "zero_point_term_to_add_eV": {"r²SCAN+rVV10": -0.11}}, {"quantity": "largest rise", "definition": "Each method's own largest rise from one state to a later one, between the reactants and the products, among the states that it calculated. In r²SCAN+rVV10 it's from the adsorbed complex to the products apart.", "eV": {"r²SCAN+rVV10": 0.92, "HSE06-D3(BJ)": 0.85, "rev-vdW-DF2": 0.8, "RPBE": 0.68, "ωB97M-V": 0.79}, "agreement": "The slab's 4 methods with dispersion span 0.13 eV, or 14% of r²SCAN+rVV10's value.", "zero_point_term_to_add_eV": {"r²SCAN+rVV10": -0.08}}, {"quantity": "adsorption energy", "definition": "The energy of the adsorbed complex less that of the reactants apart. It's negative where the gas binds, before it reacts. Only places near the reacting sites were searched.", "eV": {"r²SCAN+rVV10": -0.66, "HSE06-D3(BJ)": -0.45, "rev-vdW-DF2": -0.46, "RPBE": 0.22, "ωB97M-V": -0.55}, "agreement": "The slab's 4 methods with dispersion agree on the sign, and span 0.21 eV, or 32% of r²SCAN+rVV10's value. RPBE, without dispersion, has the opposite sign to r²SCAN+rVV10.", "zero_point_term_to_add_eV": {"r²SCAN+rVV10": 0.13}}, {"quantity": "reaction energy", "definition": "The energy of the products apart less that of the reactants apart. It's negative where the step releases energy. The surface after was relaxed from this path's end, and may not be in its lowest form.", "eV": {"r²SCAN+rVV10": 0.26, "HSE06-D3(BJ)": 0.27, "rev-vdW-DF2": 0.28, "RPBE": -0.01, "ωB97M-V": 0.25}, "agreement": "The slab's 4 methods with dispersion agree on the sign, and span 0.03 eV, or 12% of r²SCAN+rVV10's value.", "zero_point_term_to_add_eV": {"r²SCAN+rVV10": 0.04}}, {"quantity": "reaction energy before anything leaves", "definition": "The energy of the path's end less that of the reactants apart.", "eV": {"r²SCAN+rVV10": -0.55, "HSE06-D3(BJ)": -0.57, "rev-vdW-DF2": -0.52, "RPBE": -0.26, "ωB97M-V": -0.49}, "agreement": "The slab's 4 methods with dispersion agree on the sign, and span 0.08 eV, or 15% of r²SCAN+rVV10's value. RPBE, without dispersion, has the same sign as r²SCAN+rVV10.", "zero_point_term_to_add_eV": {"r²SCAN+rVV10": 0.11}}, {"quantity": "desorption energy of what leaves", "definition": "The energy of the products apart less that of the path's end. It includes the surface's relaxation afterwards, and no barrier to it was searched for.", "eV": {"r²SCAN+rVV10": 0.81, "HSE06-D3(BJ)": 0.85, "rev-vdW-DF2": 0.8, "RPBE": 0.24, "ωB97M-V": 0.74}, "agreement": "The slab's 4 methods with dispersion agree on the sign, and span 0.11 eV, or 14% of r²SCAN+rVV10's value. RPBE, without dispersion, has the same sign as r²SCAN+rVV10.", "zero_point_term_to_add_eV": {"r²SCAN+rVV10": -0.07}}], "rate_constants": {"about": "log₁₀ of rates in s⁻¹ over one saddle at one site, by harmonic transition-state theory. Each takes its method's energies, and r²SCAN+rVV10's quantum vibrations of the atoms that the zero-point terms cover, with those under 50 cm⁻¹ raised to that. The spread is that of the methods with dispersion. It isn't the whole error, since tunnelling, other paths, anharmonic motion and the other atoms' entropy are left out. None is given where a barrier is too low for the theory, or from a molecule that the method binds by under 3kT. They haven't been checked against measurements, and aren't rates of growth or etching.", "tables": [{"of": "From the gas over the saddle. It's for a free site and an ideal gas at 1 Torr, and holds while adsorbed molecules mostly desorb again. None is given where they would mostly fill the site. The products lie above this saddle, so the whole step can be far slower.", "rates": [{"celsius": 100, "log10_per_second": {"r²SCAN+rVV10": 1.0, "HSE06-D3(BJ)": -0.7, "rev-vdW-DF2": 0.2, "RPBE": -7.2, "ωB97M-V": -1.3}, "spread_in_decades": 2.3}, {"celsius": 200, "log10_per_second": {"r²SCAN+rVV10": 1.1, "HSE06-D3(BJ)": -0.2, "rev-vdW-DF2": 0.5, "RPBE": -5.4, "ωB97M-V": -0.7}, "spread_in_decades": 1.8}, {"celsius": 300, "log10_per_second": {"r²SCAN+rVV10": 1.2, "HSE06-D3(BJ)": 0.1, "rev-vdW-DF2": 0.7, "RPBE": -4.1, "ωB97M-V": -0.3}, "spread_in_decades": 1.5}, {"celsius": 400, "log10_per_second": {"r²SCAN+rVV10": 1.3, "HSE06-D3(BJ)": 0.4, "rev-vdW-DF2": 0.8, "RPBE": -3.3, "ωB97M-V": 0.0}, "spread_in_decades": 1.3}]}, {"of": "From the adsorbed complex over the saddle. The molecule can desorb instead, so this doesn't rank gases by how readily they react. The products lie above this saddle, so the whole step can be far slower.", "rates": [{"celsius": 100, "log10_per_second": {"r²SCAN+rVV10": 4.8, "HSE06-D3(BJ)": 5.9, "rev-vdW-DF2": 6.6, "RPBE": null, "ωB97M-V": 4.0}, "spread_in_decades": 2.6}, {"celsius": 200, "log10_per_second": {"r²SCAN+rVV10": 6.6, "HSE06-D3(BJ)": 7.4, "rev-vdW-DF2": 8.0, "RPBE": null, "ωB97M-V": 5.9}, "spread_in_decades": 2.1}, {"celsius": 300, "log10_per_second": {"r²SCAN+rVV10": 7.7, "HSE06-D3(BJ)": 8.4, "rev-vdW-DF2": 8.9, "RPBE": null, "ωB97M-V": 7.2}, "spread_in_decades": 1.7}, {"celsius": 400, "log10_per_second": {"r²SCAN+rVV10": 8.6, "HSE06-D3(BJ)": 9.2, "rev-vdW-DF2": 9.6, "RPBE": null, "ωB97M-V": 8.1}, "spread_in_decades": 1.5}]}, {"of": "Backwards from the path's end over the saddle. The molecule can desorb instead, so this doesn't rank gases by how readily they react.", "rates": [{"celsius": 100, "log10_per_second": {"r²SCAN+rVV10": 5.5, "HSE06-D3(BJ)": 3.4, "rev-vdW-DF2": 5.0, "RPBE": 1.2, "ωB97M-V": 3.9}, "spread_in_decades": 2.1}, {"celsius": 200, "log10_per_second": {"r²SCAN+rVV10": 6.9, "HSE06-D3(BJ)": 5.3, "rev-vdW-DF2": 6.6, "RPBE": 3.5, "ωB97M-V": 5.7}, "spread_in_decades": 1.6}, {"celsius": 300, "log10_per_second": {"r²SCAN+rVV10": 7.9, "HSE06-D3(BJ)": 6.6, "rev-vdW-DF2": 7.6, "RPBE": 5.1, "ωB97M-V": 6.9}, "spread_in_decades": 1.3}, {"celsius": 400, "log10_per_second": {"r²SCAN+rVV10": 8.6, "HSE06-D3(BJ)": 7.5, "rev-vdW-DF2": 8.3, "RPBE": null, "ωB97M-V": 7.7}, "spread_in_decades": 1.1}]}]}, "notes": ["A separate search over sites and conformers found no product of this equation alone that lies more than 0.05 eV below this path's."], "states": {"about": "All of these are r²SCAN+rVV10's, unless a key names another method. An atom's number is its place in the cell, and a bonded neighbour is any atom within about 1.3 times the sum of the covalent radii, which at a saddle can be a mere contact. Energies count from the surface before the step, with any arriving gas far away. An imaginary wavenumber is from DFT's curvature along a direction that the optimiser's model gave, so its size is a lower limit. Stiff vibrations are the harmonic ones above 1300 cm⁻¹, of the atoms around the reacting bonds alone. A slab's gap and edges are those of the whole thin slab at its k-points, surface states and underside included, so they aren't the material's own. Those points omit Γ, so they can overstate even the slab's gap, and serve only to compare states. Where a molecule has no bound empty level, its LUMO is a state of its box. The dipole is the whole cell's, and is positive where its positive end is on top.", "in_order": [{"state": "the surface before the step", "is": "a minimum", "lengths_Å": {"Ti126–O129": 1.82}, "bonded_neighbours_Å": {"Ti126": "O137 1.78, O129 1.82, O119 1.84, O145 1.98, O118 2.11", "O129": "C128 1.43, Ti126 1.82"}, "bader_charges_e": {"Ti126": 2.29, "O129": -1.15}, "gap_eV": {"r²SCAN+rVV10": 2.83, "HSE06-D3(BJ)": 3.95}, "band_edges_from_the_vacuum_eV": {"r²SCAN+rVV10": {"highest_filled": -6.87, "lowest_empty": -4.03}, "HSE06-D3(BJ)": {"highest_filled": -7.65, "lowest_empty": -3.7}}, "dipole_e_Å": 0.62}, {"state": "the arriving gas", "is": "a molecule of H₂O", "lengths_Å": {"O151–H152": 0.96}, "stiff_vibrations_per_cm": [1642, 3811, 3913], "bonded_neighbours_Å": {"O151": "H152 0.96, H153 0.96", "H152": "O151 0.96"}, "bader_charges_e": {"O151": -1.13, "H152": 0.57}, "homo_lumo_gap_eV": {"r²SCAN+rVV10": 7.22, "HSE06-D3(BJ)": 7.97}}, {"state": "the adsorbed complex", "is": "a minimum off the path, the lowest that was found with the gas whole, which may lie at another site", "energy_eV": -0.66, "lengths_Å": {"O151–H152": 0.99, "O151–Ti126": 2.11, "H152–O117": 1.63}, "bonded_neighbours_Å": {"O117": "H120 0.99, Ti107 1.81", "Ti126": "O137 1.80, O119 1.86, O129 1.86, O145 2.03, O151 2.11, O118 2.20", "O151": "H153 0.97, H152 0.99, Ti126 2.11", "H152": "O151 0.99"}, "bader_charges_e": {"O117": -1.18, "Ti126": 2.33, "O151": -1.25, "H152": 0.65, "sum over the atoms from the gas": 0.03}, "gap_eV": {"r²SCAN+rVV10": 2.64, "HSE06-D3(BJ)": 3.75}, "dipole_e_Å": 0.59}, {"state": "the path's start", "is": "a minimum", "energy_eV": -0.32, "lengths_Å": {"H152–O129": 2.27, "Ti126–O151": 2.23, "O151–H152": 0.96, "Ti126–O129": 1.92}}, {"state": "the saddle", "is": "a saddle", "energy_eV": 0.07, "lengths_Å": {"H152–O129": 1.16, "Ti126–O151": 1.99, "O151–H152": 1.25, "Ti126–O129": 2.21}, "angles_deg": {"O151–H152–O129": 142, "Ti126–O129–H152": 72, "H152–O151–Ti126": 80, "O129–Ti126–O151": 65}, "imaginary_wavenumber_per_cm": 750, "bonded_neighbours_Å": {"Ti126": "O137 1.77, O119 1.86, O151 1.99, O145 2.00, O118 2.12, O129 2.21", "O129": "H152 1.16, C128 1.43, Ti126 2.21", "O151": "H153 0.98, H152 1.25, Ti126 1.99", "H152": "O129 1.16, O151 1.25"}, "bader_charges_e": {"Ti126": 2.32, "O129": -1.21, "O151": -1.24, "H152": 0.62}, "gap_eV": {"r²SCAN+rVV10": 2.71, "HSE06-D3(BJ)": 3.86}, "dipole_e_Å": 0.54}, {"state": "the path's end", "is": "a minimum", "energy_eV": -0.55, "lengths_Å": {"H152–O129": 0.98, "Ti126–O151": 1.82, "O151–H152": 1.8, "Ti126–O129": 4.05}, "bonded_neighbours_Å": {"Ti126": "O137 1.78, O151 1.82, O119 1.85, O145 1.97, O118 2.11", "O129": "H152 0.98, C128 1.44", "O151": "H153 0.98, Ti126 1.82", "H152": "O129 0.98"}, "bader_charges_e": {"Ti126": 2.3, "O129": -1.17, "O151": -1.2, "H152": 0.62}, "gap_eV": {"r²SCAN+rVV10": 2.78, "HSE06-D3(BJ)": 3.89}, "dipole_e_Å": 0.48}, {"state": "the surface after the step", "is": "a minimum", "lengths_Å": {"Ti126–O151": 1.81}, "stiff_vibrations_per_cm": [3422, 3707], "bonded_neighbours_Å": {"Ti126": "O137 1.78, O151 1.81, O119 1.84, O145 1.98, O118 2.13", "O151": "H153 0.98, Ti126 1.81"}, "bader_charges_e": {"Ti126": 2.3, "O151": -1.2}, "gap_eV": {"r²SCAN+rVV10": 2.64, "HSE06-D3(BJ)": 3.76}, "band_edges_from_the_vacuum_eV": {"r²SCAN+rVV10": {"highest_filled": -7.13, "lowest_empty": -4.49}, "HSE06-D3(BJ)": {"highest_filled": -7.91, "lowest_empty": -4.15}}, "dipole_e_Å": 0.3}, {"state": "the leaving gas", "is": "a molecule of C₂H₆O", "lengths_Å": {"H152–O129": 0.96}, "bonded_neighbours_Å": {"O129": "H152 0.96, C128 1.43", "H152": "O129 0.96"}, "bader_charges_e": {"O129": -1.11, "H152": 0.56}, "homo_lumo_gap_eV": {"r²SCAN+rVV10": 6.35, "HSE06-D3(BJ)": 6.97}}]}, "structures": {"about": "Positions in Å of the reacting groups and the atoms that hold them, with the vacuum along +z. The slab is periodic in its plane, so two bonded atoms may be printed a cell apart. The minima and saddles are r²SCAN+rVV10's.", "the path's start": "O118 8.19 3.50 15.94; O119 7.17 5.36 17.29; Ti126 7.93 3.85 18.02; C127 9.10 7.25 18.97; C128 9.44 5.91 19.58; O129 9.45 4.83 18.64; H130 9.79 7.49 18.15; H131 8.08 7.27 18.58; H132 9.20 8.03 19.73; H133 10.44 5.94 20.04; H134 8.72 5.66 20.38; O137 6.94 3.86 19.49; O145 7.01 2.07 17.41; O151 9.42 2.29 18.55; H152 9.85 2.70 19.31; H153 10.16 2.26 17.88", "the saddle": "O118 8.10 3.50 15.92; O119 7.27 5.40 17.31; Ti126 7.82 3.76 18.00; C127 9.08 7.34 19.20; C128 9.39 5.99 19.79; O129 9.49 5.00 18.76; H130 9.84 7.63 18.47; H131 8.11 7.33 18.69; H132 9.06 8.10 19.98; H133 10.35 6.01 20.33; H134 8.61 5.68 20.50; O137 6.79 3.85 19.45; O145 6.97 2.05 17.41; O151 9.38 2.72 18.68; H152 9.72 3.88 19.00; H153 10.06 2.39 18.06", "the path's end": "O118 7.89 3.52 15.85; O119 7.43 5.48 17.37; Ti126 7.60 3.72 17.94; C127 9.42 7.41 19.20; C128 10.54 6.73 19.96; O129 10.95 5.49 19.37; H130 9.72 7.62 18.17; H131 8.52 6.80 19.18; H132 9.18 8.37 19.68; H133 11.44 7.35 19.98; H134 10.25 6.54 21.00; O137 6.54 3.83 19.36; O145 6.99 1.92 17.41; O151 9.28 3.50 18.60; H152 10.20 4.86 19.34; H153 9.95 3.02 18.07"}, "run_times": ["search for the lowest product with the learned potential PET-MAD and D3(BJ), 2 runs (153 to 159 atoms): 981 to 1,046 s each on 16 vCPUs (AMD EPYC).", "first guesses at the step's saddles with the learned potential PET-MAD and D3(BJ), 2 runs (153 to 159 atoms): 884 to 1,041 s each on 16 vCPUs (AMD EPYC).", "relaxations with a learned potential, and not DFT, 3 runs (144 to 153 atoms): 35 to 72 s each on one shared H100.", "checks of the proposed structures with the learned potential PET-MAD and D3(BJ), 3 runs (153 to 159 atoms): 121 to 553 s each on 8 vCPUs (AMD EPYC).", "r²SCAN+rVV10 relaxation in our DFT code, with the learned potential PET-MAD choosing the steps, 16 runs (126 to 153 atoms): 74 to 624 s each on 16 vCPUs (AMD EPYC, Intel Xeon).", "r²SCAN+rVV10 single point in our DFT code, with a search for lower electronic states, 19 runs (126 to 153 atoms): 214 to 1,498 s each on 16 vCPUs (AMD EPYC, Intel Xeon).", "r²SCAN+rVV10 relaxation of a molecule in our DFT code, with the learned potential PET-MAD choosing the steps (33 atoms): 237 s on 16 vCPUs (AMD EPYC).", "r²SCAN+rVV10 single point of a molecule in our DFT code, with a search for lower electronic states (33 atoms): 43 s on 16 vCPUs (AMD EPYC).", "search for the step's paths with the learned potential PET-MAD and D3(BJ) (153 atoms): 7,397 s on 16 vCPUs (AMD EPYC).", "searches for saddles and their ends with a learned potential, and not DFT, 3 runs (153 atoms): 44 to 772 s each on one shared H100.", "turning groups about their bonds, with no energies: 4 s on 4 vCPUs (AMD EPYC).", "r²SCAN+rVV10 relaxation of a molecule in our DFT code, with the learned potential PET-MAD choosing the steps, 3 runs (3 to 9 atoms): 12 to 62 s each on 8 vCPUs (AMD EPYC, Intel Xeon).", "r²SCAN+rVV10 single point of a molecule in our DFT code, with a search for lower electronic states, 3 runs (3 to 9 atoms): 15 to 79 s each on 8 vCPUs (AMD EPYC, Intel Xeon).", "r²SCAN+rVV10 search for saddles and their ends in our DFT code, with the learned potential PET-MAD choosing the steps (153 atoms): 4,521 s on 16 vCPUs (Intel Xeon).", "rev-vdW-DF2 single point of a molecule in our DFT code, with a search for lower electronic states, 2 runs (3 to 9 atoms): 11 to 37 s each on 8 vCPUs (AMD EPYC, AMD EPYC 9755).", "RPBE single point of a molecule in our DFT code, with a search for lower electronic states, 2 runs (3 to 9 atoms): 6 to 19 s each on 8 vCPUs (AMD EPYC, AMD EPYC 9755).", "HSE06-D3(BJ) single point of a molecule in our DFT code, with a search for lower electronic states, 2 runs (3 to 9 atoms): 12 to 27 s each on 8 vCPUs (AMD EPYC, AMD EPYC 9755).", "ωB97M-V single point of a molecule in our DFT code, with a search for lower electronic states, 2 runs (3 to 9 atoms): 34 to 79 s each on 8 vCPUs (AMD EPYC, AMD EPYC 9755).", "rev-vdW-DF2 single point in our DFT code, with a search for lower electronic states (150 atoms): 487 s on 16 vCPUs (Intel Xeon).", "RPBE single point in our DFT code, with a search for lower electronic states (150 atoms): 142 s on 16 vCPUs (AMD EPYC).", "HSE06-D3(BJ) single point in our DFT code, with a search for lower electronic states (150 atoms): 40 s on one H100.", "ωB97M-V single point in our DFT code, with a search for lower electronic states (150 atoms): 115 s on one H100.", "rev-vdW-DF2 single points on 4 structures in our DFT code, with a search for lower electronic states (153 atoms): 1,072 s on 16 vCPUs (Intel Xeon).", "RPBE single points on 4 structures in our DFT code, with a search for lower electronic states (153 atoms): 1,062 s on 16 vCPUs (Intel Xeon).", "HSE06-D3(BJ) single points on 4 structures in our DFT code, with a search for lower electronic states (153 atoms): 151 s on one H100.", "ωB97M-V single points on 4 structures in our DFT code, with a search for lower electronic states (153 atoms): 471 s on one H100.", "r²SCAN+rVV10 force constants by finite differences in our DFT code, 5 runs (144 to 153 atoms): 2,568 to 7,448 s each on 16 vCPUs (AMD EPYC, Intel Xeon).", "r²SCAN+rVV10 force constants by finite differences in our DFT code, 2 runs (3 to 9 atoms): 35 to 241 s each on 8 vCPUs (AMD EPYC, AMD EPYC 9755)."]}